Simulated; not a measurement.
{"formula": "NdAl3(BO3)4", "space_group": "R32", "property": "band gap under pressure", "method": {"name": "r²SCAN, from cells of slightly less and more volume with the shape and atoms relaxed, at 0 K", "program": "our DFT code", "known_error": "In our tests of r²SCAN on nine mostly stiff crystals without moments, the gap's dE/d ln V was on average 1.0 eV from the measured one and its dE/dP 7 meV per GPa, though a soft crystal's error per GPa can be many times that; none of those tests used our PAW files with 4f in the core."}, "notes": ["With 4f held in the core, the band edges are those of the other electrons, and the real crystal may have a 4f level between them.", "The remaining notes are on the crystal's structure and ground state.", "Nd is calculated as trivalent, with its 4f electrons held in the core, so their moment and levels are left out. Its PAW file is pslibrary's, regenerated with an added f projector that was set by agreement with VASP.", "The gap in r²SCAN is usually too narrow, but the 4f levels that are left out, above all Pr's and Tb's, can really lie inside a wide gap, and make the real one narrower still."], "caution": "Some of these results are doubtful; see the notes after them.", "structure": {"cell": {"a": 9.34, "c": 7.308}, "sites": [["Nd", "3a", 0, 0, 0], ["Al", "9d", 0.4437, 0, 0], ["B", "3b", 0, 0, 0.5], ["B", "9e", 0.5588, 0, 0.5], ["O", "9e", 0.1487, 0, 0.5], ["O", "9e", 0.4101, 0, 0.5], ["O", "18f", 0.0339, 0.8133, 0.1927]], "relaxed_in": "r²SCAN", "starting_structure": "a calculated one from the Materials Project"}, "values": {"gap_slope_with_pressure_meV_per_GPa": null, "gap_slope_with_log_volume_eV": null, "least_direct_gap_slope_with_log_volume_eV": -2.44, "hydrostatic_bulk_modulus_GPa": 191}, "ground_state": {"method": "r²SCAN", "program": "our DFT code", "energy_above_hull_meV_per_atom": 0, "band_gap_eV": 5.93, "magnetic_order_without_4f_moments": "none"}, "notes_on_the_results": {"notes": ["With 2% less and more volume (steps of 0.02 in ln V), and the shape and atoms relaxed, the pressure changes by +3.97 and −3.67 GPa, which is a bulk modulus of 191 GPa. Each 1% of volume changes a by 0.22% and c by 0.56%.", "The r²SCAN gap changes by +27 meV when squeezed and by −37 meV when stretched. Those make no single slope. The squeezed side alone gives a dE/d ln V of −1.37 eV and the stretched side −1.86, and neither counts as a result.", "The least direct gap changes by +45 meV when squeezed and by −52 meV when stretched, so its dE/d ln V is −2.44 eV and its dE/dP is 12.7 meV per GPa."]}, "run_times": {"this_property": ["Our DFT code, r²SCAN relaxation in a fixed cell, 5 runs (20 atoms, 208 k-points): from 12 s (2 steps) to 19 s (5 steps) on 16 vCPUs (AMD EPYC), summing to 78 s.", "Our DFT code, r²SCAN single point with band energies, 3 runs (20 atoms, 4×4×4 k-mesh, bands at 34 k-points): 15 to 17 s each on 4 vCPUs (AMD EPYC), summing to 47 s.", "Together these used 24 vCPU-minutes."]}}